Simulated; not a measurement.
{"formula": "Ru2AuZn9", "space_group": "P4/mmm", "property": "orbital make-up of the electronic states", "method": {"name": "r²SCAN, with Löwdin's projections of the states", "program": "our DFT code", "known_error": "In our tests on 61 crystals, our DFT code and VASP agreed within 0.05 eV on a centre and 1 point on a share nine times in ten, but another choice of orbitals often changes a share by 10 to 60% of itself, and typically moves a centre by 0.1 eV, or by 0.3 for an early metal's d and 0.7 for a metal's p."}, "notes": ["Our DFT code projects the states on free atoms' orbitals, made orthogonal by Löwdin's method, and our own script averages over energy, so counts and shares are approximate.", "A shell's centre is the mean energy of the middle 80% of its filled states, over all its element's atoms, and its marks are the means around their 10% and 90% points. Its count includes its share of the bonds, so a formally empty shell has one too.", "In our tests against measurement (in arXiv:1505.05245 and arXiv:2007.11150), r²SCAN put the d states of Zn and Cd 1.6 to 3.2 eV too high.", "Energies are from the Fermi level, and states are counted down to −12 eV, or −17 for Zn 3d. A shell may have gaps between its marks, so its centre is a mean and needn't be a level. Weight in a distant band can pull a mark far out, and the centre too.", "Densities of states are of both spins, and are converged to about 5%, except beside narrow peaks and in dips. Those at the Fermi level are averaged over about 0.1 eV, so beside a steep edge they take in its tail.", "These states are calculated without spin–orbit coupling, which would split Au 5d."], "caution": "Some of these results are doubtful; see the notes after them.", "values": {"filled_shells": {"Ru 4d": {"electrons_per_atom": 8.1, "centre_eV": -2.07, "lower_mark_eV": -5.0, "upper_mark_eV": -0.5}, "Au 5d": {"electrons_per_atom": 9.8, "centre_eV": -5.36, "lower_mark_eV": -7.5, "upper_mark_eV": -4.1}, "Zn 3d": {"electrons_per_atom": 10.0, "centre_eV": -7.71, "lower_mark_eV": -8.3, "upper_mark_eV": -7.0}}, "states_at_the_fermi_level_per_eV_per_atom": 0.34, "mean_states_per_eV_per_atom_in_ranges_from_the_fermi_level": {"−1.5 to 0 eV": 0.46, "−0.3 to 0 eV": 0.47, "0 to 0.3 eV": 0.3, "0 to 1.5 eV": 0.3}, "shares_at_the_fermi_level_percent": {"Ru 4d": 51, "Zn 3d": 2, "Au 5d": 1, "the rest": 46}, "states_at_the_fermi_level_per_eV_per_atom_of_its_element": {"Ru 4d": 1.04, "Au 5d": 0.046, "Zn 3d": 0.009}}, "structure": {"cell": {"a": 3.788, "c": 11.632}, "sites": [["Ru", "2g", 0, 0, 0.3467], ["Au", "1a", 0, 0, 0], ["Zn", "1c", 0.5, 0.5, 0], ["Zn", "2e", 0, 0.5, 0.5], ["Zn", "2h", 0.5, 0.5, 0.3338], ["Zn", "4i", 0, 0.5, 0.1779]], "relaxed_in": "r²SCAN", "starting_structure": "a calculated one from the Alexandria database"}, "ground_state": {"method": "r²SCAN", "program": "our DFT code", "energy_above_hull_meV_per_atom": 30, "magnetic_order": "none"}, "notes_on_the_results": {"notes": ["Within 1.5 eV of the Fermi level the density of states, per eV and atom and averaged over about 0.1 eV, is highest (0.61) at −1.00 eV. Within 1.5 eV of the Fermi level it is lowest (0.25) at +0.75 eV.", "The rest of the states lies in shells that aren't named, such as most elements' outer s, or in no orbital, as between the atoms. At the Fermi level it is so large that the named shells are a poor description. Most metals' empty p shells aren't projected on, so their neighbours' counts and shares take in part of that weight."]}, "run_times": {"this_property": ["Our DFT code, r²SCAN single point with density of states (12 atoms, 243 k-points, 1,734-point k-mesh for the density of states): 16 s on 16 vCPUs (AMD EPYC)."]}}